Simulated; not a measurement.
{"formula": "BaMn4Se8", "space_group": "R-3m", "property": "magnetic ground state among collinear orders", "method": {"name": "r²SCAN+rVV10", "program": "dft", "known_error": "On metals of V to Ni other than oxides and halides in our tests, it told rightly whether a magnet has a net moment or is an antiferromagnet in 82 of 96, made strong magnets' net moments 14% too large on average, and gave moments to 13 of 22 that have no magnetic order. Its competing phases and elements may have used any of our builds. Put on one zero, their energies agreed within 0.13 meV per atom in nine of ten, but about one magnetic run in fifty ended in another state."}, "notes": ["The moments are spins alone, and a site's is that within a sphere whose radius is about 0.4 of its atom's shortest bond.", "A label such as Mn1 counts that element's sites, in the structure's order.", "The polarisation is averaged over about 0.1 eV.", "Without a U, r²SCAN+rVV10 can turn an insulating sulfide or selenide with moments into a metal, as r²SCAN did GaV₄S₈ in our tests, though most such metals had no gap in HSE06 either.", "r²SCAN+rVV10 can give a metal moments that are too large, or that the real one lacks, and can choose the wrong order."], "caution": "Some of these results are doubtful; see the notes after them.", "structure": {"cell": {"a": 7.259, "c": 23.353}, "sites": [["Ba", "3a", 0, 0, 0], ["Mn", "3b", 0, 0, 0.5], ["Mn", "9d", 0.5, 0, 0.5], ["Se", "6c", 0, 0, 0.2264], ["Se", "18h", 0.1658, 0.8342, 0.1059]], "relaxed_in": "r²SCAN+rVV10", "starting_structure": "a calculated one from the Alexandria database"}, "values": {"magnetic_order": "ferromagnetic", "kind_of_order_is_decided_in_this_method": false, "net_moment_μB_per_formula_unit": 14.0, "magnetisation_T": 0.46, "site_moments_μB": {"Ba": 0.03, "Mn1": 3.89, "Mn2": 3.52, "Se1": -0.17, "Se2": -0.11}, "spin_polarisation_at_fermi_level_percent": 100, "whole_band_gap_of_the_insulating_spin_eV": 0.99, "list_of_orders": [{"order": "parallel spins", "energy_meV_per_magnetic_atom": 0}, {"order": "spins opposed in all of the Mn1–Mn2 pairs at 3.63 Å and all at 8.06 Å", "energy_meV_per_magnetic_atom": 3.9}, {"order": "spins opposed in all of the Mn1–Mn2 pairs at 3.63 Å and none at 8.06 Å", "energy_meV_per_magnetic_atom": 6.7}, {"order": "spins opposed in none of the Mn1–Mn2 pairs at 3.63 Å and all at 8.06 Å", "energy_meV_per_magnetic_atom": 9.3}]}, "ground_state": {"method": "r²SCAN+rVV10", "program": "dft", "energy_above_hull_meV_per_atom": 74}, "notes_on_the_results": {"notes": ["By their coarse meshes of k-points, the list's energies can be several meV off.", "The magnetic order is undecided, since the lowest states are too close to rank with confidence. One of them has a net moment of 5.8 μB per formula unit, and the values are for another.", "This is the lowest state found from 13 collinear starts. The list's distances and energies, per Mn, are from rougher runs with fewer k-points, on the structure relaxed from parallel spins. With the two compared states relaxed and with the full k-points, the best other state lies 2.4 meV per Mn higher. The list leaves out further states, from +11.0 up.", "The Mn ions lie on a symmetry axis and, by a rough count from the net moment, may have their d level partly filled. Uniform strains that split it led to no clearly lower state, but no run started from a Jahn–Teller distortion that alternates from ion to ion. So r²SCAN+rVV10 could have missed a gap that needs such a distortion, or an order of the orbitals or charges.", "It is a half-metal, with its gap in the minority spin."]}}